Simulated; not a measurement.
{"series": "One layer on WSSe (S–W–Se from the bottom), antiparallel, on a common lattice", "what_changes": "the upper layer", "about": "These values are gathered from the members' own records, and the series may have further members that aren't given here. A pair of members is compared in the methods that have both. The methods disagree on it if two put it in opposite orders, each by more than any stated margin, and it's otherwise too close to tell if one is within that margin. Signs are counted likewise. A percentage is null where the mean size is within the margin. Agreement between methods doesn't show that they're right.", "quantities": [{"quantity": "the barrier to sliding out of the lower hollow, in meV per cell"}, {"quantity": "the binding energy, in meV/Å²"}, {"quantity": "the spacing in the lower hollow, in Å", "methods_and_checks": ["Plane-wave PAW DFT in VASP, for free-standing layers with static nuclei, each in its method's own structure. Any values in HSE06 or the RPA are instead single points on the r²SCAN+rVV10 structures. Each layer's type of structure is assumed, and it may never have been made in that form. r²SCAN+rVV10's steps are 10% off measured ones in bilayers and 20% in thicker stacks, for BN and dichalcogenides. It puts MoS₂'s above those of WS₂, MoSe₂ and WSe₂, where the one study of all four puts it lowest. Barriers, binding energies and gaps weren't checked against measurements, and the one wall's width that was is 51% too large. "], "members": [{"member": "WSSe (Se–W–S from the bottom)", "r²SCAN+rVV10": 3.296, "LDA": 3.087}, {"member": "WSSe (S–W–Se from the bottom)", "r²SCAN+rVV10": 3.202, "LDA": 3.004}, {"member": "boron phosphide", "r²SCAN+rVV10": 3.495, "LDA": 3.291}], "agreement": {"margin": 0.005, "all methods": {"on_each_member's_sign": {"agree": 3, "disagree": 0}, "on_each_pair's_order": {"agree": 3, "disagree": 0}}, "LDA against r²SCAN+rVV10": {"on_each_member's_sign": {"agree": 3, "disagree": 0}, "on_each_pair's_order": {"agree": 3, "disagree": 0}, "mean_difference": -0.204, "mean_absolute_difference_as_percent_of_the_mean_size": 6.1, "mean_absolute_difference_in_changes_between_members_as_percent_of_their_mean_size": 3.8}}}, {"quantity": "the gap in the hollow that is lower in r²SCAN+rVV10, in eV", "methods_and_checks": ["Plane-wave PAW DFT in VASP, for free-standing layers with static nuclei, each in its method's own structure. Any values in HSE06 or the RPA are instead single points on the r²SCAN+rVV10 structures. Each layer's type of structure is assumed, and it may never have been made in that form. r²SCAN+rVV10's steps are 10% off measured ones in bilayers and 20% in thicker stacks, for BN and dichalcogenides. It puts MoS₂'s above those of WS₂, MoSe₂ and WSe₂, where the one study of all four puts it lowest. Barriers, binding energies and gaps weren't checked against measurements, and the one wall's width that was is 51% too large. "], "members": [{"member": "WSSe (Se–W–S from the bottom)", "r²SCAN+rVV10": 1.564, "LDA": 1.362, "HSE06": 1.978}, {"member": "WSSe (S–W–Se from the bottom)", "r²SCAN+rVV10": 1.071, "LDA": 1.028, "HSE06": 1.423}, {"member": "boron phosphide", "r²SCAN+rVV10": 0.782, "LDA": 0.466, "HSE06": 1.023}]}, {"quantity": "the size of the change in the potential's step between the two hollow stackings, in mV", "methods_and_checks": ["Plane-wave PAW DFT in VASP, for free-standing layers with static nuclei, each in its method's own structure. Any values in HSE06 or the RPA are instead single points on the r²SCAN+rVV10 structures. Each layer's type of structure is assumed, and it may never have been made in that form. r²SCAN+rVV10's steps are 10% off measured ones in bilayers and 20% in thicker stacks, for BN and dichalcogenides. It puts MoS₂'s above those of WS₂, MoSe₂ and WSe₂, where the one study of all four puts it lowest. Barriers, binding energies and gaps weren't checked against measurements, and the one wall's width that was is 51% too large. "], "members": [{"member": "WSSe (S–W–Se from the bottom)", "r²SCAN+rVV10": 13.5, "LDA": 14.4, "HSE06-D3(BJ)": 11.0}, {"member": "boron phosphide", "r²SCAN+rVV10": 87.0, "LDA": 80.6, "HSE06-D3(BJ)": 93.5}], "agreement": {"margin": 1.0, "all methods": {"on_each_member's_sign": {"agree": 2, "disagree": 0}, "on_each_pair's_order": {"agree": 1, "disagree": 0}}, "LDA against r²SCAN+rVV10": {"on_each_member's_sign": {"agree": 2, "disagree": 0}, "on_each_pair's_order": {"agree": 1, "disagree": 0}, "mean_difference": -2.75, "mean_absolute_difference_as_percent_of_the_mean_size": 7.3, "mean_absolute_difference_in_changes_between_members_as_percent_of_their_mean_size": 9.9}, "HSE06-D3(BJ) against r²SCAN+rVV10": {"on_each_member's_sign": {"agree": 2, "disagree": 0}, "on_each_pair's_order": {"agree": 1, "disagree": 0}, "mean_difference": 2.0, "mean_absolute_difference_as_percent_of_the_mean_size": 9.0, "mean_absolute_difference_in_changes_between_members_as_percent_of_their_mean_size": 12.2}}}]}